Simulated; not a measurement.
{"formula": "Na2CoCl4", "space_group": "Pnma", "property": "magnetic ground state among collinear orders", "method": {"name": "r²SCAN+U (U = 2.3 eV on Co)", "program": "dft", "known_error": "On oxides and halides with a U in our tests, it told rightly whether a magnet has a net moment or is an antiferromagnet in 158 of 184, missed measured ordered moments by 0.3 μB on average, and gave an order to 10 of 11 that really have none. Its competing phases and elements may have used one too. Put on one zero, their energies agreed within 0.13 meV per atom in nine of ten, but about one magnetic run in fifty ended in another state."}, "notes": ["The moments are spins alone, and a site's is that within a sphere whose radius is about 0.4 of its atom's shortest bond.", "A label such as Cl1 counts that element's sites, in the structure's order.", "In our tests on five chlorides and bromides, the gap in r²SCAN with a U was up to 1.5 eV too narrow."], "caution": "Some of these results are doubtful; see the notes after them.", "structure": {"cell": {"a": 13.681, "b": 8.031, "c": 6.403}, "sites": [["Na", "4a", 0, 0, 0], ["Na", "4c", 0.2308, 0.25, 0.4912], ["Co", "4c", 0.4089, 0.25, 0.9102], ["Cl", "4c", 0.0631, 0.25, 0.7321], ["Cl", "4c", 0.4089, 0.25, 0.2646], ["Cl", "8d", 0.1658, 0.5247, 0.2598]], "relaxed_in": "r²SCAN+U (U = 2.3 eV on Co)", "starting_structure": "a calculated one from the Materials Project"}, "values": {"magnetic_order": "antiferromagnetic", "kind_of_order_is_decided_in_this_method": false, "net_moment_μB_per_formula_unit": 0.0, "site_moments_μB": {"Co": [2.59, -2.59], "Cl1": [0.04, -0.04], "Cl2": [0.04, -0.04], "Cl3": [0.05, -0.05]}, "list_of_orders": [{"order": "the ground state's order (spins opposed in all of the Co–Co pairs at 4.86 Å, none at 6.73 Å and all at 7.14 Å)", "energy_meV_per_magnetic_atom": -0.2}, {"order": "spins opposed in all of the Co–Co pairs at 4.86 Å, all at 6.73 Å and none at 7.14 Å", "energy_meV_per_magnetic_atom": -0.1}, {"order": "spins opposed in half of the Co–Co pairs at 4.86 Å, half at 6.73 Å and none at 7.14 Å", "energy_meV_per_magnetic_atom": -0.1}, {"order": "spins opposed in half of the Co–Co pairs at 4.86 Å, half at 6.73 Å and half at 7.14 Å", "energy_meV_per_magnetic_atom": -0.1}, {"order": "parallel spins", "energy_meV_per_magnetic_atom": 0}]}, "ground_state": {"method": "r²SCAN+U", "program": "dft", "energy_above_hull_meV_per_atom": 6}, "notes_on_the_results": {"notes": ["By their coarse meshes of k-points, the list's energies can be several meV off.", "The lowest orders that were compared lie within 1 meV per magnetic atom of each other, so in this method the crystal would order only below about 10 K, if at all, unless other pairs of spins couple more strongly.", "The magnetic order is undecided, since the lowest states are too close to rank with confidence. One of them has a net moment of 3.0 μB per formula unit, and the values are for another. Spins are opposed in all of the Co–Co pairs at 4.86 Å and in none at 6.40 Å. The spins form alternating (011) layers, 1.6 to 3.4 Å apart.", "This is the lowest state found from 13 collinear starts. The list's distances and energies, per Co, are from rougher runs with fewer k-points, on the structure relaxed from parallel spins. With the full k-points, and relaxed only where that promised a gain, this state lies 0.2 meV per Co below parallel spins. Relaxing this order promised next to no gain, so its structure is the one to which the parallel start relaxed. The gap depends on the order: in r²SCAN+U and on the same k-points, another state, with a net moment of 3.0 μB per formula unit, has a gap that is 0.11 eV narrower. In the rougher runs, an opposed order at +0.2 meV per Co has a gap in r²SCAN+U that is 0.19 eV wider than parallel spins'. The list leaves out further states, from −0.1 up.", "The electrons with a U may settle in several states, and this is the lowest that a search found in this cell."]}}